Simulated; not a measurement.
{"formula": "AlPoCl", "space_group": "Pnnm", "property": "one free layer's structure and bands, and the energy to peel it off the crystal", "method": {"name": "r²SCAN+rVV10, with HSE06 for the gap that is marked so", "program": "dft", "known_error": "In our tests its exfoliation energies lay within the wide scatter of measurements for three crystals and 35% under the one measurement for a fourth, the gaps of 11 monolayers were on average a fifth narrower than tunnelling spectra give on a substrate (which itself narrows them), and the ionisation energies of three dichalcogenides were within 0.15 eV of the usual values on a substrate, so that with the narrow gaps their affinities came out 0.4 to 0.6 eV too large, while wide-gap BN's ionisation energy was 1.5 eV too small. Those tests were all without HSE06."}, "notes": ["X lies along the layer's a, and Y along its b.", "The layer's other figures leave out spin–orbit coupling.", "The shortest contact between the crystal's layers is Cl–Cl.", "The layer was relaxed with about 14 Å of vacuum between its images, keeping its symmetry, and wasn't tested for distortions or unstable vibrations. Its cell is converged to about 0.3% by its stress, with any steps made between relaxations in fixed cells.", "The space group and the ground state are the bulk crystal's, as are the sizes of the errors in the later notes, though their warnings about the method hold for the layer too.", "The remaining notes are on the crystal's structure and ground state.", "Nearly all the compounds of Po from which the hull is built are copies of like elements' compounds, so a missing competing phase is likelier than usual.", "Without spin–orbit coupling, the gap in r²SCAN+rVV10 of a compound of Pb, Bi or Po can be far wider than the real one, as it is in PbTe and Bi₂Te₃.", "With spin–orbit coupling a gap in r²SCAN+rVV10 is usually too narrow, so it needn't be nearer the real one than the gap without."], "caution": "Some of these results are doubtful; see the notes after them.", "values": {"exfoliation_energy_meV_per_Å2": 14.5, "exfoliation_energy_meV_per_atom": 61, "layer_band_gap_eV": 2.97, "layer_gap_is_direct": null, "layer_least_direct_gap_eV": 2.99, "layer_least_direct_gap_at": "Γ", "layer_band_gap_hse06_eV": 3.27, "layer_band_gap_with_spin_orbit_eV": 2.4, "layer_ionisation_energy_eV": 6.32, "layer_electron_affinity_eV": 3.35, "layer_magnetic_order": "none", "layer_thickness_between_outermost_nuclei_Å": 5.34, "layer_strain_when_freed_percent": {"least": -0.4, "greatest": 0.0}, "layer_spacing_in_the_crystal_Å": 7.35, "shortest_contact_between_layers_Å": 3.55}, "structure": {"free_layer": {"layer_group_in_its_standard_setting": "pm2_1n", "cell": {"a": 4.212, "b": 5.944, "gamma": 90.0}, "columns": ["element", "x", "y", "height_Å"], "atoms": [["Al", 0.0, 0.1378, -1.012], ["Al", 0.5, 0.6378, 1.012], ["Po", 0.5, 0.8484, -1.414], ["Po", 0.0, 0.3484, 1.414], ["Cl", 0.0, 0.3613, -2.67], ["Cl", 0.5, 0.8613, 2.67]], "relaxed_in": "r²SCAN+rVV10"}, "bulk_crystal": {"cell": {"a": 5.969, "b": 14.698, "c": 4.211}, "sites": [["Al", "4g", 0.0298, 0.1828, 0], ["Po", "4g", 0.243, 0.3474, 0], ["Cl", "4g", 0.2613, 0.0719, 0]], "relaxed_in": "r²SCAN+rVV10", "starting_structure": "a guess, made by putting other elements into another crystal's structure, with its cell estimated from like compounds, by learned potentials and a fit to DFT's volumes"}}, "ground_state": {"method": "r²SCAN+rVV10", "program": "dft", "energy_above_hull_meV_per_atom": 5, "magnetic_order": "none"}, "notes_on_the_results": {"notes": ["The layer's gap comes out indirect, with its valence top at Γ and its conduction bottom at a point 0.6 of the way from Γ to Y, but by under 0.1 eV, too little for the method to settle.", "In HSE06, by the DFT code, at the same positions and without spin–orbit coupling, the layer's gap is 3.27 eV, direct or nearly so. The crystal's gap in HSE06 is 3.03 eV.", "In the DFT code's r²SCAN+rVV10, the layer's gap is 2.40 eV with spin–orbit coupling and 2.97 eV without."]}, "run_times": {"this_property": ["r²SCAN+rVV10 single point, 14 runs: from 26 s (6 atoms, 18 k-points, cell with vacuum) to 62 s (12 atoms, 48 k-points) on 4 vCPUs (Intel Xeon), summing to 11 min.", "r²SCAN+rVV10 single point (12 atoms, 48 k-points): 15 s on 16 vCPUs (Intel Xeon).", "r²SCAN+rVV10 relaxation in a fixed cell, 4 runs (6 atoms, 24 k-points, cell with vacuum): from 65 s (3 steps) to 94 s (5 steps) on 4 vCPUs (Intel Xeon), summing to 5.7 min.", "r²SCAN+rVV10 single point with band energies, 4 runs (6 atoms, cell with vacuum): from 31 s (24 k-points, bands at 16 k-points) to 59 s (20 k-points, bands at 44 k-points) on 4 vCPUs (Intel Xeon), summing to 3.0 min.", "HSE06 single point with band energies (6 atoms, 24 k-points, bands at 3 k-points, cell with vacuum): 13 s on 32 vCPUs (AMD EPYC).", "HSE06 single point with band energies (12 atoms, 24 k-points, bands at 2 k-points): 16 s on 16 vCPUs (AMD EPYC).", "r²SCAN+rVV10+SOC single point with band energies, 2 runs (6 atoms, 18 k-points, cell with vacuum): 39 s (bands at 12 k-points) and 65 s (with a search for the band edges over many further k-points) on 16 vCPUs (Intel Xeon).", "Together these used 2.0 vCPU-hours."]}}